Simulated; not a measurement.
{"formula": "Y4MnGa12", "space_group": "Im-3m", "property": "Bader charges", "method": {"name": "r²SCAN, with Bader's analysis of the density", "program": "our DFT code", "known_error": "In our tests on over 100 crystals, our DFT code's and VASP's mean charges of an element differed by 0.01 e in the median, and by about 0.3 e at most, in perchlorates, where our DFT code's match a calculation with all the electrons."}, "notes": ["Sites are numbered by element in the order of the structure's list, and are given only where an element's atoms differ by 0.05 e or more.", "A Bader charge is not an oxidation state: in a salt it's usually smaller, and in an alloy it also counts how the atoms share the space.", "Our own script averages the atoms' charges, and gives any maximum of the density on a bond between two like atoms of a non-metal or metalloid to those atoms.", "Electrons between the atoms, as in an electride, count as an atom's unless the density has a maximum there.", "The remaining notes are on the crystal's structure and ground state.", "A non-collinear magnetic order, of which none was calculated, may be lower.", "r²SCAN can give a metal moments that are too large, or that the real one lacks, and can choose the wrong order."], "values": {"mean_charges_e": {"Y": 1.55, "Mn": 0.22, "Ga": -0.53}, "charges_of_unlike_sites_e": {"Ga1": -0.51, "Ga2": -0.56}, "mean_basin_volumes_Å3": {"Y": 15.5, "Mn": 14.2, "Ga": 19.9}}, "structure": {"cell": {"a": 8.576}, "sites": [["Y", "8c", 0.25, 0.25, 0.25], ["Mn", "2a", 0, 0, 0], ["Ga", "12d", 0.25, 0, 0.5], ["Ga", "12e", 0.2927, 0, 0]], "relaxed_in": "r²SCAN", "starting_structure": "a calculated one from the Alexandria database"}, "ground_state": {"method": "r²SCAN", "program": "our DFT code", "energy_above_hull_meV_per_atom": 18, "magnetic_order": "ferromagnetic"}, "run_times": {"this_property": ["Our DFT code, r²SCAN single point with Bader charges (17 atoms, 256 k-points, spin-polarised): 26 s on 16 vCPUs (AMD EPYC)."]}}